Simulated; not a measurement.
{"formula": "V3Co3Ga2", "space_group": "Pn-3m", "property": "relaxed structure and formation energy", "method": {"name": "r²SCAN", "program": "dft", "known_error": "On magnetic metals in our tests, it missed measured formation enthalpies by 0.08 eV per atom and volumes by 2% on average. Its competing phases and elements may have used any of our builds. Put on one zero, their energies agreed within 0.13 meV per atom in nine of ten, but about one magnetic run in fifty ended in another state."}, "notes": ["A learned potential took the relaxation's first steps, and DFT finished it. No distortion of lower symmetry was looked for, except any that an order of spins or orbitals brings, so the crystal may be unstable against one.", "The hull is built from a list of measured and predicted phases of these elements, in the same method. Most of those were relaxed by a learned potential and then loosely by DFT, which in a few left the potential's cell as it was.", "In our tests the cohesive energies of 22 transition metals missed by 0.4 eV per atom on average, and a compound carries its elements' errors in proportion.", "The states at the Fermi level are averaged over about 0.1 eV.", "A label such as V1 counts that element's sites, in the structure's order.", "The formation energy is relative to bcc V, ferromagnetic fcc Co (lower in r²SCAN than its usual form) and α-Ga.", "Our list of phases has no other structure of this formula, so none was compared.", "r²SCAN puts the magnetic metals Cr, Fe and Co too low in energy beside many of their compounds, so one that has been made can seem unstable, most of all where that element is among its competing phases. In our tests, the formation energies of CoSb, Co₂P, Zr₂Co, HfCo₂, FeGe, FeSi and Cr₃Si lay about 0.1 to 0.2 eV per atom above measured ones, but those of Pt's alloys with Cr or Fe (CrPt₃, FePt, FePt₃ and Fe₃Pt) lay about as far below.", "r²SCAN can give a metal moments that are too large, or that the real one lacks, and can choose the wrong order."], "structure": {"origin_choice": 2, "cell": {"a": 5.777}, "sites": [["V", "2a", 0.25, 0.25, 0.25], ["V", "4b", 0, 0, 0], ["Co", "6d", 0.25, 0.75, 0.75], ["Ga", "4c", 0.5, 0.5, 0.5]], "relaxed_in": "r²SCAN", "before_relaxation": {"source": "a calculated one, made by putting other elements into a structure from the Materials Project or the Crystallography Open Database and relaxing it with the learned potential PET-OMat", "space_group": "Pn-3m", "origin_choice": 2, "cell": {"a": 5.812}, "sites": [["V", "2a", 0.25, 0.25, 0.25], ["V", "4b", 0, 0, 0], ["Co", "6d", 0.25, 0.75, 0.75], ["Ga", "4c", 0.5, 0.5, 0.5]]}}, "values": {"formation_energy_eV_per_atom": -0.257, "energy_above_hull_meV_per_atom": 51, "cohesive_energy_eV_per_atom": 4.49, "band_gap_eV": 0.0, "states_at_fermi_level_per_eV_per_atom": 0.52, "unenhanced_sommerfeld_coefficient_mJ_per_K2_per_mol_of_atoms": 1.22, "density_g_per_cm3": 8.08, "volume_Å3_per_atom": 12.05, "magnetic_order": "ferrimagnetic", "kind_of_order_is_decided_in_this_method": true, "net_moment_μB_per_formula_unit": 2.63, "dimensions_of_bonding": 3, "is_polar": false, "nearest_neighbours_Å": {"V–Co": 2.5, "V–Ga": 2.5, "V–V": 2.5}, "neighbours": {"V1": "4 Ga at 2.50 Å, 4 V at 2.50 Å and 6 Co at 2.89 Å", "V2": "2 V at 2.50 Å, 6 Co at 2.50 Å and 6 Ga at 2.89 Å", "Co": "6 V (4 at 2.50 and 2 at 2.89 Å), 4 Ga at 2.50 Å and 4 Co at 2.89 Å", "Ga": "8 V (2 at 2.50 and 6 at 2.89 Å) and 6 Co at 2.50 Å"}, "lowest_mixture_of_other_formulas": [{"formula": "Co2VGa", "space_group": "Fm-3m", "share_of_atoms": 0.75, "formation_energy_eV_per_atom": -0.318, "structure_is_from": "the Materials Project"}, {"formula": "V3Ga", "space_group": "Fm-3m", "share_of_atoms": 0.25, "formation_energy_eV_per_atom": -0.278, "structure_is_from": "our own calculations"}], "energy_above_that_mixture_meV_per_atom": 51}, "run_times": {"relaxation_and_ground_state": ["The learned potential PET-OMat, first guess at the structure, which DFT may not use (16 atoms): 6 s on 4 vCPUs (Intel Xeon).", "r²SCAN single point, 8 runs (16 atoms): from 9 s (256 k-points, light settings) to 36 s (256 k-points, spin-polarised, light settings) on 4 vCPUs, summing to 2.9 min.", "r²SCAN single point, 6 runs (spin-polarised): from 11 s (16 atoms, 500 k-points) to 69 s (32 atoms, 216 k-points) on 16 vCPUs, summing to 4.0 min.", "r²SCAN relaxation, 4 runs (spin-polarised): from 13 s (16 atoms, 256 k-points, 4 steps) to 2.0 min (16 atoms, 256 k-points, 5 steps) on 16 vCPUs, summing to 3.7 min.", "r²SCAN single point with band energies (16 atoms, 432 k-points, bands at 55 k-points, spin-polarised): 20 s on 16 vCPUs (AMD EPYC).", "Together these used 2.4 vCPU-hours."]}}